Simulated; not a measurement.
{"reaction": "Al(mmp)3 → Al(mmp)2 + mmp", "what": "Loss of mmp from tris(1-methoxy-2-methyl-2-propoxo)aluminium as a radical, in the gas", "ligands": {"mmp": "1-methoxy-2-methyl-2-propoxo"}, "about": "Each species is calculated as one uncharged molecule in vacuum, in its lowest form found, whatever its form in a real solid, liquid or vapour. Molecules are chosen to fill series, and some have never been made.", "series": ["Loss of mmp from M(mmp)3 as a radical, in the gas", "Loss of X from AlX3 as a radical, in the gas"], "method": {"program": "The DFT code, in Gaussian basis sets, with all electrons and scalar relativity (X2C).", "structures": "Shapes, conformers and spins were searched with the learned potential OrbMol-v2. The lowest few of each spin were then relaxed in PBE0-D3(BJ), which also gave the harmonic vibrations. That used x2c-TZVPPall on C and H, and the energies' basis on other atoms.", "energies": "Single points on those structures, each with a search for lower electronic states, in x2c-TZVPPall (quadruple zeta from K on) with added diffuse functions, and with no counterpoise correction. Open shells are unrestricted, and so is a singlet where that lowers it. Each species has the spin that is lowest in ωB97M-V, which is the main method. ωB97M(2) is a double hybrid.", "thermal_terms": "An ideal gas at 1 bar, of rigid rotors with PBE0-D3(BJ)'s unscaled harmonic vibrations. The entropy of modes under about 100 cm⁻¹ is damped by Grimme's formula. Only one conformer counts, so entropies and free energies of floppy molecules are rough. All the methods share these terms, and the spin–orbit shift.", "charges_and_bond_orders": "Intrinsic charges and spin populations come from the DFT code's own form of intrinsic atomic orbitals, and bond orders are Wiberg–Mayer indices in similar orbitals.", "spin_orbit_coupling": "Only degenerate radicals' first-order lowering is counted, from their PBE0 orbitals, or for a free atom from the DFT code's built-in PBE atom."}, "check_against_measurements": "This reaction counts as unchecked, as the check had too few cases like it. On 36 measured main-group bond enthalpies (nearly all to H, halogens or alkyls, and none of them to Ga or In), ωB97M-V is off by a mean of 10 kJ/mol (3.1%), and passes the marks that were set beforehand.", "check_of_the_search": "Of 139 random reactions that were searched again, with 2.5 times the effort and other random starts, 0 of 263 species and 2 of 32 saddles came out over 4 kJ/mol lower. The largest fall in a barrier was 41 kJ/mol (13%). The reaction enthalpies moved by a mean of 0.1 kJ/mol (0.04%). That leaves out 1 whose repeat hadn't ended.", "products_less_reactants": {"enthalpy_at_298_K_kJ_per_mol": {"ωB97M-V": 538.1, "PBE0-D3(BJ)": 491.2, "r²SCAN-D4": 482.1, "ωB97M(2)": 523.1}, "agreement": "The 4 values agree on its sign. They span 56 kJ/mol, or 10% of ωB97M-V's.", "its_parts_kJ_per_mol": {"ωB97M-V electronic energy": 549.9, "spin–orbit shift": 0.0, "PBE0-D3(BJ) zero-point energy": -12.4, "heating to 298 K": 0.7}, "PBE0-D3(BJ)_entropy_at_298_K_J_per_mol_K": 217, "ωB97M-V_Gibbs_energy_at_1_bar_kJ_per_mol": {"298 K": 473, "500 K": 427, "700 K": 380}, "D3(BJ)_dispersion's_part_of_PBE0's_value_kJ_per_mol": 31.2}, "the_broken_bond_in_PBE0-D3(BJ)": {"ligand": "mmp", "binds": "by 1 of its 2 possible donor atoms", "distances_Å": {"Al–O": [1.711, 3.557]}, "sum_of_those_bonds'_orders": 0.7, "relaxed_force_constant_N_per_m": 338, "ligand's_intrinsic_charge_e": -0.51, "ligand's_Bader_charge_e": -0.85, "electronic_energy_to_part_the_unrelaxed_fragments_kJ_per_mol": 521, "their_relaxation_afterwards_kJ_per_mol": {"the rest": -5, "the ligand": -14}}, "ceilings_on_the_rate": {"method": "A rough ceiling, as no path was searched: the equilibrium constant, times the rate at which the two products would rejoin if every collision of hard spheres 5 Å across did so, and at most kT/h. A barrier to rejoining, a change of spin or the need to line up makes the real rate lower, perhaps by powers of ten. It's the forward rate alone, in the high-pressure limit, so a small molecule at a reactor's pressure can be far slower, and a surface far faster. The rates aren't checked against measurements, and an error of 10 kJ/mol changes one 8-fold at 300 °C. The methods share their entropies, whose error can be tenfold too, and isn't in the spread.", "200 °C": {"log10_of_the_rate_per_s": {"ωB97M-V": -38.2, "PBE0-D3(BJ)": -33.0, "r²SCAN-D4": -32.0, "ωB97M(2)": -36.5}, "spread_across_methods_in_powers_of_ten": 6.2, "in_ωB97M-V": {"set_by": "the products' parting", "ΔH_kJ_per_mol": 537, "log10_of_the_prefactor_of_exp(−ΔH/RT)_per_s": 21.1}}, "300 °C": {"log10_of_the_rate_per_s": {"ωB97M-V": -27.7, "PBE0-D3(BJ)": -23.5, "r²SCAN-D4": -22.6, "ωB97M(2)": -26.4}, "spread_across_methods_in_powers_of_ten": 5.1, "in_ωB97M-V": {"set_by": "the products' parting", "ΔH_kJ_per_mol": 536, "log10_of_the_prefactor_of_exp(−ΔH/RT)_per_s": 21.1}}, "400 °C": {"log10_of_the_rate_per_s": {"ωB97M-V": -20.4, "PBE0-D3(BJ)": -16.8, "r²SCAN-D4": -16.1, "ωB97M(2)": -19.3}, "spread_across_methods_in_powers_of_ten": 4.4, "in_ωB97M-V": {"set_by": "the products' parting", "ΔH_kJ_per_mol": 535, "log10_of_the_prefactor_of_exp(−ΔH/RT)_per_s": 21.1}}}, "species": [{"species": "Al(mmp)3", "name": "tris(1-methoxy-2-methyl-2-propoxo)aluminium", "formula": "C15H33AlO6", "spin": "singlet", "starts_relaxed": {"by the learned potential": 40, "by DFT, until clearly higher": 4}, "in_PBE0-D3(BJ)": {"bonds_to_the_centre": [{"ligand": "mmp", "count": 1, "binds": "by 2 of its 2 possible donor atoms", "distances_Å": {"Al–O": [1.758, 2.05]}, "sum_of_those_bonds'_orders": 0.9, "ligand's_intrinsic_charge_e": -0.39}, {"ligand": "mmp", "count": 1, "binds": "by 1 of its 2 possible donor atoms", "distances_Å": {"Al–O": [1.711, 3.557]}, "sum_of_those_bonds'_orders": 0.7, "relaxed_force_constant_N_per_m": 338, "ligand's_intrinsic_charge_e": -0.51}, {"ligand": "mmp", "count": 1, "binds": "by 2 of its 2 possible donor atoms", "distances_Å": {"Al–O": [1.759, 2.019]}, "sum_of_those_bonds'_orders": 0.93, "ligand's_intrinsic_charge_e": -0.38}], "angles_degrees": {"O–Al–O": [82, 84, 88, 92, 96, 98, 117, 118, 125, 166]}, "centre's_charge_e": {"intrinsic": 1.28, "Bader": 2.56}, "dipole_moment_D": 2.15, "highest_filled_level_eV": -6.68, "orbital_gap_eV": 6.43, "zero_point_energy_kJ_per_mol": 1261.9, "entropy_at_298_K_J_per_mol_K": 733, "strongest_harmonic_infrared_bands_[cm⁻¹,km/mol]": [[1016, 156], [1146, 215], [1211, 207], [3044, 230], [3127, 180]], "atoms_Å": "Al 0.000 0.000 0.000; O -1.201 1.141 0.590; C -1.759 0.971 1.858; C -3.276 1.024 1.762; C -1.253 2.055 2.804; C -1.342 -0.410 2.379; O 0.010 -0.587 1.964; C 0.565 -1.842 2.321; H -3.585 2.012 1.417; H -3.752 0.832 2.727; H -3.629 0.283 1.043; H -1.452 3.036 2.371; H -1.747 2.000 3.777; H -0.177 1.960 2.959; H -1.949 -1.199 1.922; H -1.401 -0.483 3.469; H -0.029 -2.650 1.891; H 1.570 -1.870 1.907; H 0.605 -1.927 3.409; O 1.672 0.331 -0.153; C 2.661 1.214 0.262; C 3.349 0.659 1.507; C 3.670 1.369 -0.869; C 2.072 2.571 0.634; O 1.491 3.194 -0.483; C 0.770 4.340 -0.128; H 3.742 -0.334 1.284; H 2.635 0.570 2.329; H 4.178 1.292 1.833; H 3.176 1.768 -1.755; H 4.485 2.041 -0.591; H 4.089 0.392 -1.114; H 2.859 3.218 1.051; H 1.311 2.420 1.411; H -0.064 4.090 0.539; H 1.411 5.080 0.369; H 0.373 4.781 -1.042; O -0.542 -1.623 -0.409; C -0.872 -1.907 -1.735; C 0.364 -2.399 -2.483; C -1.978 -2.948 -1.778; C -1.381 -0.605 -2.355; O -0.472 0.400 -1.922; C -0.777 1.709 -2.374; H 1.142 -1.634 -2.471; H 0.134 -2.656 -3.520; H 0.754 -3.286 -1.982; H -2.839 -2.607 -1.201; H -1.617 -3.879 -1.337; H -2.299 -3.156 -2.802; H -2.382 -0.364 -1.978; H -1.396 -0.630 -3.449; H -0.795 1.719 -3.466; H 0.013 2.356 -2.001; H -1.742 2.030 -1.974"}}, {"species": "Al(mmp)2", "name": "bis(1-methoxy-2-methyl-2-propoxo)aluminium", "formula": "C10H22AlO4", "spin": "doublet", "⟨S²⟩_in_ωB97M-V": 0.75, "starts_relaxed": {"by the learned potential": 32, "by DFT, until clearly higher": 3}, "in_PBE0-D3(BJ)": {"bonds_to_the_centre": [{"ligand": "mmp", "count": 2, "binds": "by 2 of its 2 possible donor atoms", "distances_Å": {"Al–O": [1.767, 2.062]}, "sum_of_those_bonds'_orders": 0.95, "ligand's_intrinsic_charge_e": -0.4}], "angles_degrees": {"O–Al–O": [83, 90, 116, 167]}, "centre's_charge_e": {"intrinsic": 0.8, "Bader": 1.79}, "centre's_intrinsic_spin_population": 0.84, "dipole_moment_D": 1.91, "highest_filled_level_eV": -3.85, "orbital_gap_eV": 3.32, "zero_point_energy_kJ_per_mol": 840.9, "entropy_at_298_K_J_per_mol_K": 566, "strongest_harmonic_infrared_bands_[cm⁻¹,km/mol]": [[1003, 160], [1141, 224], [1209, 162], [3045, 202], [3124, 147]], "atoms_Å": "Al 0.000 0.000 0.000; O 0.790 -0.535 -1.487; C 2.133 -0.917 -1.447; C 2.375 -2.031 -2.453; C 3.027 0.282 -1.753; C 2.417 -1.447 -0.041; O 1.801 -0.524 0.857; C 1.873 -0.901 2.222; H 1.700 -2.866 -2.258; H 2.178 -1.660 -3.459; H 3.406 -2.394 -2.416; H 2.754 0.692 -2.726; H 4.084 0.003 -1.776; H 2.885 1.063 -1.004; H 3.486 -1.507 0.182; H 1.954 -2.430 0.098; H 1.378 -1.862 2.375; H 1.352 -0.134 2.791; H 2.919 -0.952 2.532; O -0.803 -1.257 0.946; C -2.150 -1.537 0.707; C -2.410 -3.018 0.930; C -3.029 -0.696 1.628; C -2.435 -1.198 -0.756; O -1.804 0.060 -0.997; C -1.876 0.501 -2.343; H -2.212 -3.267 1.974; H -1.744 -3.615 0.304; H -3.445 -3.287 0.704; H -2.874 0.367 1.436; H -4.090 -0.927 1.498; H -2.754 -0.895 2.664; H -3.504 -1.110 -0.971; H -1.984 -1.946 -1.417; H -1.343 1.448 -2.395; H -1.392 -0.221 -3.003; H -2.921 0.644 -2.625"}}, {"species": "mmp", "name": "1-methoxy-2-methyl-2-propoxyl radical", "formula": "C5H11O2", "smiles": "COCC(C)(C)[O]", "spin": "doublet", "⟨S²⟩_in_ωB97M-V": 0.755}], "run_times": ["search over shapes, conformers and spins, with the learned potential OrbMol-v2, 3 runs (18 to 55 atoms): 52 to 699 s each on 4 vCPUs (AMD EPYC).", "PBE0-D3(BJ) relaxations and vibrations, in the DFT code (55 atoms): 925 s on 32 vCPUs (AMD EPYC).", "single points in four functionals, with PBE0's charges and bond orders, in the DFT code (55 atoms): 368 s on 32 vCPUs (AMD EPYC).", "PBE0-D3(BJ) relaxations and vibrations, in the DFT code (37 atoms): 719 s on 16 vCPUs (AMD EPYC).", "single points in four functionals, with PBE0's charges and bond orders, in the DFT code (37 atoms): 233 s on 16 vCPUs (AMD EPYC).", "PBE0-D3(BJ) relaxations and vibrations, in the DFT code (18 atoms): 111 s on 8 vCPUs (AMD EPYC).", "single points in four functionals, with PBE0's charges and bond orders, in the DFT code (18 atoms): 78 s on 8 vCPUs (AMD EPYC).", "PBE0-D3(BJ) single points of the two unrelaxed fragments, in the DFT code (37 atoms): 16 s on 16 vCPUs (AMD EPYC)."]}